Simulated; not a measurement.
{"formula": "K4VBr6", "space_group": "R-3c", "property": "magnetic ground state among collinear orders", "method": {"name": "r²SCAN+U+rVV10 (U = 1 eV on V)", "program": "dft", "known_error": "On oxides and halides with a U in our tests, it told rightly whether a magnet has a net moment or is an antiferromagnet in 158 of 184, missed measured ordered moments by 0.3 μB on average, and gave an order to 10 of 11 that really have none. Its competing phases and elements may have used any of our builds. Put on one zero, their energies agreed within 0.13 meV per atom in nine of ten, but about one magnetic run in fifty ended in another state."}, "notes": ["The moments are spins alone, and a site's is that within a sphere whose radius is about 0.4 of its atom's shortest bond.", "In our tests on five chlorides and bromides, the gap in r²SCAN with a U was up to 1.5 eV too narrow."], "caution": "Some of these results are doubtful; see the notes after them.", "structure": {"cell": {"a": 12.45, "c": 15.421}, "sites": [["K", "6a", 0, 0, 0.25], ["K", "18e", 0.3789, 0, 0.25], ["V", "6b", 0, 0, 0], ["Br", "36f", 0.0325, 0.1902, 0.3997]], "relaxed_in": "r²SCAN+U+rVV10 (U = 1 eV on V)", "starting_structure": "a guess, made by putting other elements into another crystal's structure, and relaxing or resizing it with learned potentials"}, "values": {"magnetic_order": "antiferromagnetic", "kind_of_order_is_decided_in_this_method": false, "net_moment_μB_per_formula_unit": 0.0, "site_moments_μB": {"V": [2.61, -2.61]}, "list_of_orders": [{"order": "the ground state's order (spins opposed in all of the V–V pairs at 7.63 Å)", "energy_meV_per_magnetic_atom": -0.2}, {"order": "spins opposed in half of the V–V pairs at 7.63 Å", "energy_meV_per_magnetic_atom": 0.0}, {"order": "spins opposed in 1/3 of the V–V pairs at 7.63 Å", "energy_meV_per_magnetic_atom": 0.0}, {"order": "parallel spins", "energy_meV_per_magnetic_atom": 0}]}, "ground_state": {"method": "r²SCAN+U+rVV10", "program": "dft", "energy_above_hull_meV_per_atom": 0}, "notes_on_the_results": {"notes": ["By their coarse meshes of k-points, the list's energies can be several meV off.", "The magnetic order is undecided, since the lowest states are too close to rank with confidence. One of them has a net moment of 3.0 μB per formula unit, and the values are for another. Spins are opposed in all of the V–V pairs at 7.63 Å and in all at 7.71 Å. The spins form alternating (101) layers, 4.4 Å apart. With its spins parallel, the net moment is 3.00 μB per formula unit, which counts the spin outside the spheres too. The spins lie 7.6 Å or more apart and hardly couple, so they would be paramagnetic at all but the lowest temperatures.", "This is the lowest state found from six collinear starts. The list's distances and energies, per V, are from rougher runs with fewer k-points, on the structure relaxed from parallel spins. With the full k-points, and relaxed only where that promised a gain, this state lies 0.2 meV per V below parallel spins. Relaxing this order promised next to no gain, so its structure is the one to which the parallel start relaxed. The gap depends on the order: in r²SCAN+U+rVV10 and on the same k-points, another state, with a net moment of 3.0 μB per formula unit, has a gap that is 0.09 eV narrower. The list leaves out further states, from +0.1 up."]}}